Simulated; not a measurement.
{"material": "amorphous Nb₀.₆Ga₀.₄O₂.₁ on GaN", "family": "amorphous insulators on GaN and silicon carbide", "design": {"channel": "GaN", "host": "Nb", "guest": "Ga", "share": 0.4, "nitrogen": 0}, "what": "one periodic stack of amorphous Nb₀.₆Ga₀.₄O₂.₁ and GaN(0001), with two interfaces", "formula": "Ga134Nb22H18N120O85", "method": "Quenched from the melt with the learned potential PET-MAD, and partly relaxed in r²SCAN with the channel's inner planes held. The barriers use this stack's line-up, HSE06 edges for the channel, and dielectric-dependent PBE0 edges for the vibrating glass. The channel is two mirrored halves, whose backs are capped with hydrogen and face each other across a gap.", "check_against_measurements": {"summary": "Barriers for holes were compared with 18 photoemission values from three groups, mostly of simple oxides on GaN. A change of insulator within one group's values was 0.63 eV off, against 1.03 eV for predicting no change, but among the metal oxides alone it was hardly better than predicting no change. Barriers for electrons failed the same check (1.6 eV off, no better than no change), and oxynitrides, the interface's own dipole and the other properties are unchecked.", "properties": {"barrier for holes": {"bar": "missed, with an error in a change of 0.63 eV, where 0.5 was allowed and predicting no change gives 1.03", "least_change_taken_as_resolved": "0.65 eV"}}, "failed": {"barrier for electrons": "an error in a change of 1.63 eV, against a bar of 0.50 and 1.60 for predicting no change"}}, "known_limit": "Against 12 measured cases on GaN and SiC, ten of this method's conduction edges were within about 0.8 eV, as often high as low. MgO's was about 3 eV too low, and that of an oxide of Al and Ti 1.5 eV too high. So a change in the barrier for electrons between insulators was no better than predicting none.", "caveats": ["By our own rule, a cell is partly crystallised if its cations' strongest Bragg peak is over half a perfect crystal's. Glassy ones have 0.15 to 0.4 of it, and some lie between.", "The hybrid's gaps of these glasses can miss those of real films by about 2 eV either way. Silica's is 9.9 eV against a measured 8.9 (Afanas'ev and Stesmans, 2000), and MgO's barriers on GaN are 2.3 eV for holes and 0.1 for electrons, against a measured 1.2 and 2.8 (Supardan and colleagues, 2019)."], "quench_ps": 13.8, "partly_crystallised": false, "strongest_bragg_peak_of_the_cations": 0.263, "barriers_ev": {"electrons": 0.942, "holes": 1.456}, "r2scan_gap_at_one_k_point_ev": 2.28, "largest_force_left_ev_angstrom": 0.111, "structure_from_learned_potential": {"lattice_angstrom": [[9.567, 5.524, 0.0], [-9.567, 5.524, 0.0], [0.0, 0.0, 48.358]], "sites_fractional": [["Ga", 0.9964, 0.5013, 0.5789], ["Ga", 0.1632, 0.833, 0.5805], ["Ga", 0.9984, 0.0027, 0.5794], ["Ga", 0.1647, 0.3372, 0.5801], ["Ga", 0.3292, 0.6685, 0.5812], ["Ga", 0.3298, 0.1702, 0.5794], ["Ga", 0.4983, 0.5003, 0.5811], ["Ga", 0.6608, 0.8298, 0.5809], ["Ga", 0.4923, 0.9985, 0.5799], ["Ga", 0.6617, 0.3311, 0.5798], ["Ga", 0.8258, 0.666, 0.5784], ["Ga", 0.8273, 0.1649, 0.5781], ["N", 0.1642, 0.6673, 0.5662], ["N", 0.3268, 0.0018, 0.5669], ["N", 0.164, 0.1708, 0.5665], ["N", 0.3324, 0.5024, 0.5682], ["N", 0.4964, 0.8329, 0.5674], ["N", 0.4983, 0.3355, 0.5664], ["N", 0.6603, 0.6651, 0.5662], ["N", 0.8276, 0.9965, 0.5671], ["N", 0.6604, 0.1642, 0.567], ["N", 0.8279, 0.4978, 0.5667], ["N", 0.9966, 0.8349, 0.5672], ["N", 0.9961, 0.3336, 0.5666], ["Ga", 0.1669, 0.667, 0.5264], ["Ga", 0.3322, 0.0002, 0.5266], ["Ga", 0.1667, 0.1675, 0.5263], ["Ga", 0.3337, 0.5007, 0.5271], ["Ga", 0.4996, 0.8329, 0.5269], ["Ga", 0.5, 0.3341, 0.5264], ["Ga", 0.6654, 0.6663, 0.5263], ["Ga", 0.8323, 0.9987, 0.5265], ["Ga", 0.6654, 0.1663, 0.5264], ["Ga", 0.8326, 0.4994, 0.5263], ["Ga", 0.0002, 0.8338, 0.5266], ["Ga", 0.0001, 0.3337, 0.5263], ["N", 0.0, 0.5, 0.5133], ["N", 0.1667, 0.8333, 0.5133], ["N", 0.0, 0.0, 0.5133], ["N", 0.1667, 0.3333, 0.5133], ["N", 0.3333, 0.6667, 0.5133], ["N", 0.3333, 0.1667, 0.5133], ["N", 0.5, 0.5, 0.5133], ["N", 0.6667, 0.8333, 0.5133], ["N", 0.5, 0.0, 0.5133], ["N", 0.6667, 0.3333, 0.5133], ["N", 0.8333, 0.6667, 0.5133], ["N", 0.8333, 0.1667, 0.5133], ["Ga", 0.0, 0.5, 0.4728], ["Ga", 0.1667, 0.8333, 0.4728], ["Ga", 0.0, 0.0, 0.4728], ["Ga", 0.1667, 0.3333, 0.4728], ["Ga", 0.3333, 0.6667, 0.4728], ["Ga", 0.3333, 0.1667, 0.4728], ["Ga", 0.5, 0.5, 0.4728], ["Ga", 0.6667, 0.8333, 0.4728], ["Ga", 0.5, 0.0, 0.4728], ["Ga", 0.6667, 0.3333, 0.4728], ["Ga", 0.8333, 0.6667, 0.4728], ["Ga", 0.8333, 0.1667, 0.4728], ["N", 0.1667, 0.6667, 0.4596], ["N", 0.3333, 1.0, 0.4596], ["N", 0.1667, 0.1667, 0.4596], ["N", 0.3333, 0.5, 0.4596], ["N", 0.5, 0.8333, 0.4596], ["N", 0.5, 0.3333, 0.4596], ["N", 0.6667, 0.6667, 0.4596], ["N", 0.8333, 1.0, 0.4596], ["N", 0.6667, 0.1667, 0.4596], ["N", 0.8333, 0.5, 0.4596], ["N", 0.0, 0.8333, 0.4596], ["N", 1.0, 0.3333, 0.4596], ["Ga", 0.1667, 0.6667, 0.4191], ["Ga", 0.3333, 1.0, 0.4191], ["Ga", 0.1667, 0.1667, 0.4191], ["Ga", 0.3333, 0.5, 0.4191], ["Ga", 0.5, 0.8333, 0.4191], ["Ga", 0.5, 0.3333, 0.4191], ["Ga", 0.6667, 0.6667, 0.4191], ["Ga", 0.8333, 1.0, 0.4191], ["Ga", 0.6667, 0.1667, 0.4191], ["Ga", 0.8333, 0.5, 0.4191], ["Ga", 0.0, 0.8333, 0.4191], ["Ga", 1.0, 0.3333, 0.4191], ["N", 0.0, 0.5, 0.4058], ["N", 0.1667, 0.8333, 0.4058], ["N", 0.0, 0.0, 0.4058], ["N", 0.1667, 0.3333, 0.4058], ["N", 0.3333, 0.6667, 0.4058], ["N", 0.3333, 0.1667, 0.4058], ["N", 0.5, 0.5, 0.4058], ["N", 0.6667, 0.8333, 0.4058], ["N", 0.5, 0.0, 0.4058], ["N", 0.6667, 0.3333, 0.4058], ["N", 0.8333, 0.6667, 0.4058], ["N", 0.8333, 0.1667, 0.4058], ["Ga", 0.0, 0.5, 0.3654], ["Ga", 0.1667, 0.8333, 0.3654], ["Ga", 0.0, 0.0, 0.3654], ["Ga", 0.1667, 0.3333, 0.3654], ["Ga", 0.3333, 0.6667, 0.3654], ["Ga", 0.3333, 0.1667, 0.3654], ["Ga", 0.5, 0.5, 0.3654], ["Ga", 0.6667, 0.8333, 0.3654], ["Ga", 0.5, 0.0, 0.3654], ["Ga", 0.6667, 0.3333, 0.3654], ["Ga", 0.8333, 0.6667, 0.3654], ["Ga", 0.8333, 0.1667, 0.3654], ["N", 0.1667, 0.6667, 0.3521], ["N", 0.3333, 1.0, 0.3521], ["N", 0.1667, 0.1667, 0.3521], ["N", 0.3333, 0.5, 0.3521], ["N", 0.5, 0.8333, 0.3521], ["N", 0.5, 0.3333, 0.3521], ["N", 0.6667, 0.6667, 0.3521], ["N", 0.8333, 1.0, 0.3521], ["N", 0.6667, 0.1667, 0.3521], ["N", 0.8333, 0.5, 0.3521], ["N", 0.0, 0.8333, 0.3521], ["N", 1.0, 0.3333, 0.3521], ["H", 0.3333, 1.0, 0.331], ["H", 0.1667, 0.1667, 0.331], ["H", 0.3333, 0.5, 0.331], ["H", 0.5, 0.8333, 0.331], ["H", 0.6667, 0.6667, 0.331], ["H", 0.6667, 0.1667, 0.331], ["H", 0.8333, 0.5, 0.331], ["H", 0.0, 0.8333, 0.331], ["H", 1.0, 0.3333, 0.331], ["Ga", 0.0022, 0.5065, 0.9999], ["Ga", 0.1684, 0.8371, 0.9999], ["Ga", 0.0021, 0.0007, 0.0015], ["Ga", 0.1658, 0.3341, 0.0015], ["Ga", 0.3355, 0.6638, 0.9966], ["Ga", 0.3337, 0.1673, 0.9987], ["Ga", 0.4985, 0.4977, 0.0002], ["Ga", 0.6713, 0.8346, 0.0016], ["Ga", 0.502, 0.0007, 0.9996], ["Ga", 0.6631, 0.3317, 0.9999], ["Ga", 0.8312, 0.6648, 0.0013], ["Ga", 0.8336, 0.1604, 0.0001], ["N", 0.1729, 0.6707, 0.0126], ["N", 0.3376, 0.004, 0.0128], ["N", 0.1694, 0.1674, 0.0136], ["N", 0.3338, 0.4997, 0.0132], ["N", 0.5008, 0.8324, 0.012], ["N", 0.4985, 0.332, 0.0135], ["N", 0.6638, 0.6633, 0.0139], ["N", 0.8363, 0.9998, 0.0151], ["N", 0.6695, 0.1681, 0.0129], ["N", 0.8308, 0.4971, 0.0131], ["N", 0.9972, 0.8315, 0.0141], ["N", 0.9967, 0.3345, 0.0124], ["Ga", 0.1686, 0.6677, 0.053], ["Ga", 0.3342, 0.0011, 0.0532], ["Ga", 0.1678, 0.1668, 0.0538], ["Ga", 0.334, 0.5009, 0.0534], ["Ga", 0.4994, 0.8328, 0.0529], ["Ga", 0.4996, 0.3329, 0.0536], ["Ga", 0.6663, 0.6659, 0.0539], ["Ga", 0.8339, 0.0001, 0.0545], ["Ga", 0.6671, 0.1669, 0.0533], ["Ga", 0.8328, 0.4992, 0.0536], ["Ga", 0.9997, 0.8331, 0.0539], ["Ga", 0.999, 0.3334, 0.0533], ["N", 0.0, 0.5, 0.0669], ["N", 0.1667, 0.8333, 0.0669], ["N", 0.0, 0.0, 0.0669], ["N", 0.1667, 0.3333, 0.0669], ["N", 0.3333, 0.6667, 0.0669], ["N", 0.3333, 0.1667, 0.0669], ["N", 0.5, 0.5, 0.0669], ["N", 0.6667, 0.8333, 0.0669], ["N", 0.5, 0.0, 0.0669], ["N", 0.6667, 0.3333, 0.0669], ["N", 0.8333, 0.6667, 0.0669], ["N", 0.8333, 0.1667, 0.0669], ["Ga", 0.0, 0.5, 0.1074], ["Ga", 0.1667, 0.8333, 0.1074], ["Ga", 0.0, 0.0, 0.1074], ["Ga", 0.1667, 0.3333, 0.1074], ["Ga", 0.3333, 0.6667, 0.1074], ["Ga", 0.3333, 0.1667, 0.1074], ["Ga", 0.5, 0.5, 0.1074], ["Ga", 0.6667, 0.8333, 0.1074], ["Ga", 0.5, 0.0, 0.1074], ["Ga", 0.6667, 0.3333, 0.1074], ["Ga", 0.8333, 0.6667, 0.1074], ["Ga", 0.8333, 0.1667, 0.1074], ["N", 0.1667, 0.6667, 0.1207], ["N", 0.3333, 1.0, 0.1207], ["N", 0.1667, 0.1667, 0.1207], ["N", 0.3333, 0.5, 0.1207], ["N", 0.5, 0.8333, 0.1207], ["N", 0.5, 0.3333, 0.1207], ["N", 0.6667, 0.6667, 0.1207], ["N", 0.8333, 1.0, 0.1207], ["N", 0.6667, 0.1667, 0.1207], ["N", 0.8333, 0.5, 0.1207], ["N", 0.0, 0.8333, 0.1207], ["N", 1.0, 0.3333, 0.1207], ["Ga", 0.1667, 0.6667, 0.1611], ["Ga", 0.3333, 1.0, 0.1611], ["Ga", 0.1667, 0.1667, 0.1611], ["Ga", 0.3333, 0.5, 0.1611], ["Ga", 0.5, 0.8333, 0.1611], ["Ga", 0.5, 0.3333, 0.1611], ["Ga", 0.6667, 0.6667, 0.1611], ["Ga", 0.8333, 1.0, 0.1611], ["Ga", 0.6667, 0.1667, 0.1611], ["Ga", 0.8333, 0.5, 0.1611], ["Ga", 0.0, 0.8333, 0.1611], ["Ga", 1.0, 0.3333, 0.1611], ["N", 0.0, 0.5, 0.1744], ["N", 0.1667, 0.8333, 0.1744], ["N", 0.0, 0.0, 0.1744], ["N", 0.1667, 0.3333, 0.1744], ["N", 0.3333, 0.6667, 0.1744], ["N", 0.3333, 0.1667, 0.1744], ["N", 0.5, 0.5, 0.1744], ["N", 0.6667, 0.8333, 0.1744], ["N", 0.5, 0.0, 0.1744], ["N", 0.6667, 0.3333, 0.1744], ["N", 0.8333, 0.6667, 0.1744], ["N", 0.8333, 0.1667, 0.1744], ["Ga", 0.0, 0.5, 0.2148], ["Ga", 0.1667, 0.8333, 0.2148], ["Ga", 0.0, 0.0, 0.2148], ["Ga", 0.1667, 0.3333, 0.2148], ["Ga", 0.3333, 0.6667, 0.2148], ["Ga", 0.3333, 0.1667, 0.2148], ["Ga", 0.5, 0.5, 0.2148], ["Ga", 0.6667, 0.8333, 0.2148], ["Ga", 0.5, 0.0, 0.2148], ["Ga", 0.6667, 0.3333, 0.2148], ["Ga", 0.8333, 0.6667, 0.2148], ["Ga", 0.8333, 0.1667, 0.2148], ["N", 0.1667, 0.6667, 0.2281], ["N", 0.3333, 1.0, 0.2281], ["N", 0.1667, 0.1667, 0.2281], ["N", 0.3333, 0.5, 0.2281], ["N", 0.5, 0.8333, 0.2281], ["N", 0.5, 0.3333, 0.2281], ["N", 0.6667, 0.6667, 0.2281], ["N", 0.8333, 1.0, 0.2281], ["N", 0.6667, 0.1667, 0.2281], ["N", 0.8333, 0.5, 0.2281], ["N", 0.0, 0.8333, 0.2281], ["N", 1.0, 0.3333, 0.2281], ["H", 0.3333, 1.0, 0.2492], ["H", 0.1667, 0.1667, 0.2492], ["H", 0.3333, 0.5, 0.2492], ["H", 0.5, 0.8333, 0.2492], ["H", 0.6667, 0.6667, 0.2492], ["H", 0.6667, 0.1667, 0.2492], ["H", 0.8333, 0.5, 0.2492], ["H", 0.0, 0.8333, 0.2492], ["H", 1.0, 0.3333, 0.2492], ["Nb", 0.9177, 0.2313, 0.8067], ["Nb", 0.2731, 0.2523, 0.8174], ["Ga", 0.4635, 0.3506, 0.7523], ["O", 0.5893, 0.0964, 0.8565], ["O", 0.1591, 0.8921, 0.9652], ["Ga", 0.8925, 0.7034, 0.8242], ["O", 0.4437, 0.3004, 0.8953], ["O", 0.6492, 0.3591, 0.8589], ["Ga", 0.9142, 0.9475, 0.6889], ["O", 0.0812, 0.7466, 0.9161], ["O", 0.1437, 0.3537, 0.619], ["O", 0.6232, 0.8906, 0.7988], ["O", 0.3657, 0.1516, 0.8436], ["O", 0.3143, 0.3637, 0.8486], ["O", 0.6551, 0.4922, 0.6608], ["O", 0.5261, 0.498, 0.9617], ["O", 0.3881, 0.9172, 0.8223], ["O", 0.5164, 0.4961, 0.6202], ["O", 0.5211, 0.0215, 0.9617], ["O", 0.3981, 0.9891, 0.7123], ["O", 0.8584, 0.6727, 0.861], ["Nb", 0.8655, 0.2596, 0.6893], ["O", 0.8181, 0.254, 0.774], ["O", 0.4099, 0.2136, 0.6717], ["O", 0.3465, 0.2143, 0.6166], ["O", 0.1231, 0.9172, 0.86], ["O", 0.0161, 0.0533, 0.6167], ["O", 0.1885, 0.0735, 0.9148], ["O", 0.7867, 0.1022, 0.8294], ["O", 0.6467, 0.7915, 0.6184], ["O", 0.3797, 0.3427, 0.7874], ["Nb", 0.5025, 0.3274, 0.6382], ["Nb", 0.3381, 0.8363, 0.6434], ["O", 0.3841, 0.5915, 0.8959], ["O", 0.7828, 0.6417, 0.7157], ["O", 0.9528, 0.6448, 0.6681], ["Nb", 0.8227, 0.9658, 0.9353], ["Nb", 0.5362, 0.9455, 0.7068], ["O", 0.9936, 0.5158, 0.6173], ["Ga", 0.9769, 0.6688, 0.6308], ["O", 0.6288, 0.3025, 0.6182], ["Nb", 0.976, 0.4934, 0.9276], ["O", 0.4827, 0.7598, 0.7183], ["O", 0.446, 0.9649, 0.6166], ["O", 0.2014, 0.0574, 0.8035], ["Ga", 0.787, 0.5348, 0.6875], ["O", 0.6993, 0.0231, 0.9153], ["Ga", 0.3871, 0.4288, 0.8832], ["O", 0.5774, 0.5687, 0.8711], ["O", 0.623, 0.3514, 0.7644], ["O", 0.6648, 0.7771, 0.9168], ["Ga", 0.1221, 0.7354, 0.6866], ["O", 0.3566, 0.9829, 0.8891], ["O", 0.1986, 0.6495, 0.6653], ["Ga", 0.8125, 0.1273, 0.7484], ["Ga", 0.5632, 0.7189, 0.8856], ["Ga", 0.1366, 0.5107, 0.6378], ["O", 0.3583, 0.6503, 0.9597], ["Nb", 0.6669, 0.1377, 0.9385], ["O", 0.5736, 0.2068, 0.9137], ["Nb", 0.5005, 0.3311, 0.9365], ["O", 0.148, 0.8096, 0.6184], ["O", 0.9188, 0.87, 0.9233], ["O", 0.687, 0.1073, 0.6859], ["O", 0.9831, 0.1444, 0.9184], ["O", 0.9168, 0.5541, 0.7576], ["Ga", 0.9408, 0.7129, 0.7391], ["Nb", 0.2257, 0.936, 0.8262], ["Nb", 0.6089, 0.6878, 0.7199], ["O", 0.3051, 0.3679, 0.922], ["O", 0.8325, 0.6637, 0.9624], ["Nb", 0.579, 0.9465, 0.8305], ["O", 0.3494, 0.1982, 0.7295], ["O", 0.1256, 0.4854, 0.915], ["O", 0.8852, 0.0668, 0.7759], ["O", 0.9262, 0.8318, 0.7632], ["O", 0.9358, 0.2346, 0.7218], ["Nb", 0.4978, 0.1764, 0.8723], ["O", 0.1001, 0.2492, 0.8116], ["O", 0.7955, 0.0957, 0.9635], ["O", 0.5, 0.4985, 0.7296], ["O", 0.9225, 0.3952, 0.8138], ["O", 0.7744, 0.886, 0.7141], ["O", 0.3406, 0.2136, 0.9601], ["O", 0.6496, 0.512, 0.9191], ["O", 0.5849, 0.6728, 0.6778], ["Nb", 0.7239, 0.5212, 0.8795], ["O", 0.1061, 0.0266, 0.6951], ["Nb", 0.1736, 0.9208, 0.8973], ["O", 0.8332, 0.1626, 0.6167], ["Nb", 0.796, 0.426, 0.7816], ["O", 0.0091, 0.0413, 0.9638], ["O", 0.1032, 0.7806, 0.7207], ["Nb", 0.9829, 0.1788, 0.6354], ["O", 0.4784, 0.8717, 0.6679], ["O", 0.7176, 0.8278, 0.9651], ["O", 0.6252, 0.3086, 0.9613], ["O", 0.0072, 0.3523, 0.6607], ["O", 0.8199, 0.6603, 0.6165], ["Ga", 0.0, 0.7944, 0.9467], ["Nb", 0.1393, 0.1944, 0.939], ["O", 0.7774, 0.5372, 0.8074], ["Nb", 0.7941, 0.863, 0.7807], ["O", 0.0153, 0.565, 0.9635], ["Ga", 0.297, 0.5347, 0.931], ["O", 0.8171, 0.3926, 0.6972], ["O", 0.9195, 0.1008, 0.6708], ["O", 0.8639, 0.5016, 0.8991], ["O", 0.2482, 0.9076, 0.6687], ["O", 0.8481, 0.8201, 0.66], ["O", 0.6485, 0.7272, 0.7596], ["O", 0.6349, 0.0238, 0.7393], ["O", 0.1495, 0.331, 0.9637], ["O", 0.5679, 0.8263, 0.8569], ["Ga", 0.6754, 0.6581, 0.9444], ["O", 0.8233, 0.8185, 0.8156], ["Nb", 0.679, 0.6876, 0.6451], ["Nb", 0.2951, 0.0823, 0.6989], ["O", 0.8479, 0.3117, 0.9364], ["O", 0.0767, 0.7706, 0.8142], ["O", 0.3035, 0.6637, 0.6195]]}, "structure_after_r2scan": {"lattice_angstrom": [[9.567, 5.524, 0.0], [-9.567, 5.524, 0.0], [0.0, 0.0, 48.358]], "sites_fractional": [["Ga", 0.9992, 0.5004, 0.5792], ["Ga", 0.1664, 0.8326, 0.5807], ["Ga", 0.0012, 0.0019, 0.5794], ["Ga", 0.1676, 0.3366, 0.5799], ["Ga", 0.3318, 0.6676, 0.581], ["Ga", 0.3328, 0.1702, 0.5798], ["Ga", 0.5016, 0.4996, 0.5815], ["Ga", 0.6638, 0.8288, 0.5813], ["Ga", 0.4953, 0.9977, 0.58], ["Ga", 0.6644, 0.3302, 0.5798], ["Ga", 0.829, 0.6652, 0.5787], ["Ga", 0.8304, 0.1641, 0.5787], ["N", 0.1667, 0.6667, 0.5663], ["N", 0.3298, 0.0016, 0.5671], ["N", 0.167, 0.1704, 0.5665], ["N", 0.3357, 0.5019, 0.5681], ["N", 0.4995, 0.8322, 0.5675], ["N", 0.5012, 0.3352, 0.5664], ["N", 0.6635, 0.6645, 0.5665], ["N", 0.8301, 0.9959, 0.5672], ["N", 0.6635, 0.1634, 0.5671], ["N", 0.8307, 0.4972, 0.5668], ["N", 0.9995, 0.834, 0.5673], ["N", 0.9985, 0.3329, 0.5666], ["Ga", 0.1672, 0.667, 0.5264], ["Ga", 0.3325, 0.0002, 0.5267], ["Ga", 0.1671, 0.1675, 0.5264], ["Ga", 0.3343, 0.5007, 0.5271], ["Ga", 0.5, 0.8328, 0.527], ["Ga", 0.5003, 0.3341, 0.5265], ["Ga", 0.6657, 0.6662, 0.5265], ["Ga", 0.8324, 0.9986, 0.5267], ["Ga", 0.6659, 0.1662, 0.5265], ["Ga", 0.8329, 0.4994, 0.5264], ["Ga", 0.0005, 0.8337, 0.5267], ["Ga", 0.0002, 0.3336, 0.5264], ["N", 0.0, 0.5, 0.5133], ["N", 0.1667, 0.8333, 0.5133], ["N", 0.0, 0.0, 0.5133], ["N", 0.1667, 0.3333, 0.5133], ["N", 0.3333, 0.6667, 0.5133], ["N", 0.3333, 0.1667, 0.5133], ["N", 0.5, 0.5, 0.5133], ["N", 0.6667, 0.8333, 0.5133], ["N", 0.5, 0.0, 0.5133], ["N", 0.6667, 0.3333, 0.5133], ["N", 0.8333, 0.6667, 0.5133], ["N", 0.8333, 0.1667, 0.5133], ["Ga", 0.0, 0.5, 0.4728], ["Ga", 0.1667, 0.8333, 0.4728], ["Ga", 0.0, 0.0, 0.4728], ["Ga", 0.1667, 0.3333, 0.4728], ["Ga", 0.3333, 0.6667, 0.4728], ["Ga", 0.3333, 0.1667, 0.4728], ["Ga", 0.5, 0.5, 0.4728], ["Ga", 0.6667, 0.8333, 0.4728], ["Ga", 0.5, 0.0, 0.4728], ["Ga", 0.6667, 0.3333, 0.4728], ["Ga", 0.8333, 0.6667, 0.4728], ["Ga", 0.8333, 0.1667, 0.4728], ["N", 0.1667, 0.6667, 0.4596], ["N", 0.3333, 1.0, 0.4596], ["N", 0.1667, 0.1667, 0.4596], ["N", 0.3333, 0.5, 0.4596], ["N", 0.5, 0.8333, 0.4596], ["N", 0.5, 0.3333, 0.4596], ["N", 0.6667, 0.6667, 0.4596], ["N", 0.8333, 1.0, 0.4596], ["N", 0.6667, 0.1667, 0.4596], ["N", 0.8333, 0.5, 0.4596], ["N", 0.0, 0.8333, 0.4596], ["N", 1.0, 0.3333, 0.4596], ["Ga", 0.1667, 0.6667, 0.4191], ["Ga", 0.3333, 1.0, 0.4191], ["Ga", 0.1667, 0.1667, 0.4191], ["Ga", 0.3333, 0.5, 0.4191], ["Ga", 0.5, 0.8333, 0.4191], ["Ga", 0.5, 0.3333, 0.4191], ["Ga", 0.6667, 0.6667, 0.4191], ["Ga", 0.8333, 1.0, 0.4191], ["Ga", 0.6667, 0.1667, 0.4191], ["Ga", 0.8333, 0.5, 0.4191], ["Ga", 0.0, 0.8333, 0.4191], ["Ga", 1.0, 0.3333, 0.4191], ["N", 0.0, 0.5, 0.4058], ["N", 0.1667, 0.8333, 0.4058], ["N", 0.0, 0.0, 0.4058], ["N", 0.1667, 0.3333, 0.4058], ["N", 0.3333, 0.6667, 0.4058], ["N", 0.3333, 0.1667, 0.4058], ["N", 0.5, 0.5, 0.4058], ["N", 0.6667, 0.8333, 0.4058], ["N", 0.5, 0.0, 0.4058], ["N", 0.6667, 0.3333, 0.4058], ["N", 0.8333, 0.6667, 0.4058], ["N", 0.8333, 0.1667, 0.4058], ["Ga", 0.0, 0.5, 0.3654], ["Ga", 0.1667, 0.8333, 0.3654], ["Ga", 0.0, 0.0, 0.3654], ["Ga", 0.1667, 0.3333, 0.3654], ["Ga", 0.3333, 0.6667, 0.3654], ["Ga", 0.3333, 0.1667, 0.3654], ["Ga", 0.5, 0.5, 0.3654], ["Ga", 0.6667, 0.8333, 0.3654], ["Ga", 0.5, 0.0, 0.3654], ["Ga", 0.6667, 0.3333, 0.3654], ["Ga", 0.8333, 0.6667, 0.3654], ["Ga", 0.8333, 0.1667, 0.3654], ["N", 0.1667, 0.6667, 0.3521], ["N", 0.3333, 1.0, 0.3521], ["N", 0.1667, 0.1667, 0.3521], ["N", 0.3333, 0.5, 0.3521], ["N", 0.5, 0.8333, 0.3521], ["N", 0.5, 0.3333, 0.3521], ["N", 0.6667, 0.6667, 0.3521], ["N", 0.8333, 1.0, 0.3521], ["N", 0.6667, 0.1667, 0.3521], ["N", 0.8333, 0.5, 0.3521], ["N", 0.0, 0.8333, 0.3521], ["N", 1.0, 0.3333, 0.3521], ["H", 0.3333, 1.0, 0.331], ["H", 0.1667, 0.1667, 0.331], ["H", 0.3333, 0.5, 0.331], ["H", 0.5, 0.8333, 0.331], ["H", 0.6667, 0.6667, 0.331], ["H", 0.6667, 0.1667, 0.331], ["H", 0.8333, 0.5, 0.331], ["H", 0.0, 0.8333, 0.331], ["H", 1.0, 0.3333, 0.331], ["Ga", 0.0034, 0.5075, 0.0002], ["Ga", 0.1692, 0.8379, 0.9998], ["Ga", 0.0025, 0.0015, 0.0017], ["Ga", 0.1665, 0.3346, 0.0013], ["Ga", 0.336, 0.6642, 0.9967], ["Ga", 0.3342, 0.1682, 0.9987], ["Ga", 0.4993, 0.4982, 0.0002], ["Ga", 0.672, 0.835, 0.0017], ["Ga", 0.5023, 0.0012, 0.9994], ["Ga", 0.6635, 0.3321, 1.0], ["Ga", 0.8322, 0.6653, 0.0012], ["Ga", 0.834, 0.161, 0.0003], ["N", 0.1741, 0.6718, 0.0127], ["N", 0.3382, 0.0049, 0.0127], ["N", 0.1702, 0.1684, 0.0137], ["N", 0.3345, 0.5, 0.0131], ["N", 0.5015, 0.8332, 0.0119], ["N", 0.499, 0.3325, 0.0135], ["N", 0.6648, 0.6637, 0.0139], ["N", 0.8369, 0.0004, 0.0151], ["N", 0.6699, 0.1684, 0.0129], ["N", 0.8315, 0.4977, 0.0131], ["N", 0.9982, 0.8324, 0.014], ["N", 0.9977, 0.3351, 0.0123], ["Ga", 0.1688, 0.668, 0.0531], ["Ga", 0.3342, 0.0012, 0.0532], ["Ga", 0.1679, 0.167, 0.0538], ["Ga", 0.334, 0.5009, 0.0534], ["Ga", 0.4993, 0.8329, 0.0528], ["Ga", 0.4995, 0.333, 0.0536], ["Ga", 0.6663, 0.6659, 0.0539], ["Ga", 0.8339, 0.0002, 0.0545], ["Ga", 0.667, 0.1669, 0.0533], ["Ga", 0.8328, 0.4993, 0.0536], ["Ga", 0.9998, 0.8332, 0.0539], ["Ga", 0.9992, 0.3335, 0.0533], ["N", 0.0, 0.5, 0.0669], ["N", 0.1667, 0.8333, 0.0669], ["N", 0.0, 0.0, 0.0669], ["N", 0.1667, 0.3333, 0.0669], ["N", 0.3333, 0.6667, 0.0669], ["N", 0.3333, 0.1667, 0.0669], ["N", 0.5, 0.5, 0.0669], ["N", 0.6667, 0.8333, 0.0669], ["N", 0.5, 0.0, 0.0669], ["N", 0.6667, 0.3333, 0.0669], ["N", 0.8333, 0.6667, 0.0669], ["N", 0.8333, 0.1667, 0.0669], ["Ga", 0.0, 0.5, 0.1074], ["Ga", 0.1667, 0.8333, 0.1074], ["Ga", 0.0, 0.0, 0.1074], ["Ga", 0.1667, 0.3333, 0.1074], ["Ga", 0.3333, 0.6667, 0.1074], ["Ga", 0.3333, 0.1667, 0.1074], ["Ga", 0.5, 0.5, 0.1074], ["Ga", 0.6667, 0.8333, 0.1074], ["Ga", 0.5, 0.0, 0.1074], ["Ga", 0.6667, 0.3333, 0.1074], ["Ga", 0.8333, 0.6667, 0.1074], ["Ga", 0.8333, 0.1667, 0.1074], ["N", 0.1667, 0.6667, 0.1207], ["N", 0.3333, 1.0, 0.1207], ["N", 0.1667, 0.1667, 0.1207], ["N", 0.3333, 0.5, 0.1207], ["N", 0.5, 0.8333, 0.1207], ["N", 0.5, 0.3333, 0.1207], ["N", 0.6667, 0.6667, 0.1207], ["N", 0.8333, 1.0, 0.1207], ["N", 0.6667, 0.1667, 0.1207], ["N", 0.8333, 0.5, 0.1207], ["N", 0.0, 0.8333, 0.1207], ["N", 1.0, 0.3333, 0.1207], ["Ga", 0.1667, 0.6667, 0.1611], ["Ga", 0.3333, 1.0, 0.1611], ["Ga", 0.1667, 0.1667, 0.1611], ["Ga", 0.3333, 0.5, 0.1611], ["Ga", 0.5, 0.8333, 0.1611], ["Ga", 0.5, 0.3333, 0.1611], ["Ga", 0.6667, 0.6667, 0.1611], ["Ga", 0.8333, 1.0, 0.1611], ["Ga", 0.6667, 0.1667, 0.1611], ["Ga", 0.8333, 0.5, 0.1611], ["Ga", 0.0, 0.8333, 0.1611], ["Ga", 1.0, 0.3333, 0.1611], ["N", 0.0, 0.5, 0.1744], ["N", 0.1667, 0.8333, 0.1744], ["N", 0.0, 0.0, 0.1744], ["N", 0.1667, 0.3333, 0.1744], ["N", 0.3333, 0.6667, 0.1744], ["N", 0.3333, 0.1667, 0.1744], ["N", 0.5, 0.5, 0.1744], ["N", 0.6667, 0.8333, 0.1744], ["N", 0.5, 0.0, 0.1744], ["N", 0.6667, 0.3333, 0.1744], ["N", 0.8333, 0.6667, 0.1744], ["N", 0.8333, 0.1667, 0.1744], ["Ga", 0.0, 0.5, 0.2148], ["Ga", 0.1667, 0.8333, 0.2148], ["Ga", 0.0, 0.0, 0.2148], ["Ga", 0.1667, 0.3333, 0.2148], ["Ga", 0.3333, 0.6667, 0.2148], ["Ga", 0.3333, 0.1667, 0.2148], ["Ga", 0.5, 0.5, 0.2148], ["Ga", 0.6667, 0.8333, 0.2148], ["Ga", 0.5, 0.0, 0.2148], ["Ga", 0.6667, 0.3333, 0.2148], ["Ga", 0.8333, 0.6667, 0.2148], ["Ga", 0.8333, 0.1667, 0.2148], ["N", 0.1667, 0.6667, 0.2281], ["N", 0.3333, 1.0, 0.2281], ["N", 0.1667, 0.1667, 0.2281], ["N", 0.3333, 0.5, 0.2281], ["N", 0.5, 0.8333, 0.2281], ["N", 0.5, 0.3333, 0.2281], ["N", 0.6667, 0.6667, 0.2281], ["N", 0.8333, 1.0, 0.2281], ["N", 0.6667, 0.1667, 0.2281], ["N", 0.8333, 0.5, 0.2281], ["N", 0.0, 0.8333, 0.2281], ["N", 1.0, 0.3333, 0.2281], ["H", 0.3333, 1.0, 0.2492], ["H", 0.1667, 0.1667, 0.2492], ["H", 0.3333, 0.5, 0.2492], ["H", 0.5, 0.8333, 0.2492], ["H", 0.6667, 0.6667, 0.2492], ["H", 0.6667, 0.1667, 0.2492], ["H", 0.8333, 0.5, 0.2492], ["H", 0.0, 0.8333, 0.2492], ["H", 1.0, 0.3333, 0.2492], ["Nb", 0.9285, 0.2323, 0.8067], ["Nb", 0.2814, 0.2508, 0.8176], ["Ga", 0.4757, 0.3471, 0.7527], ["O", 0.5977, 0.0983, 0.8558], ["O", 0.1609, 0.8908, 0.9649], ["Ga", 0.9019, 0.7035, 0.825], ["O", 0.4469, 0.3001, 0.8953], ["O", 0.6546, 0.3609, 0.8592], ["Ga", 0.9268, 0.9458, 0.6888], ["O", 0.0825, 0.7436, 0.9166], ["O", 0.1506, 0.3519, 0.6186], ["O", 0.6338, 0.8862, 0.7991], ["O", 0.3725, 0.1485, 0.8441], ["O", 0.3219, 0.3627, 0.8485], ["O", 0.665, 0.4899, 0.6608], ["O", 0.5258, 0.4988, 0.9616], ["O", 0.3981, 0.9188, 0.8214], ["O", 0.5245, 0.4961, 0.6203], ["O", 0.5237, 0.0251, 0.9616], ["O", 0.4093, 0.9861, 0.7122], ["O", 0.8632, 0.6752, 0.8618], ["Nb", 0.8775, 0.2568, 0.6892], ["O", 0.8341, 0.257, 0.7735], ["O", 0.4208, 0.2121, 0.6718], ["O", 0.3541, 0.2146, 0.6169], ["O", 0.138, 0.9116, 0.861], ["O", 0.0228, 0.0503, 0.6167], ["O", 0.1883, 0.0687, 0.9145], ["O", 0.7951, 0.1011, 0.8287], ["O", 0.6546, 0.7911, 0.6187], ["O", 0.3906, 0.3376, 0.7875], ["Nb", 0.5109, 0.3273, 0.6384], ["Nb", 0.347, 0.8344, 0.6434], ["O", 0.385, 0.5902, 0.8961], ["O", 0.7938, 0.6387, 0.7159], ["O", 0.9629, 0.6453, 0.6685], ["Nb", 0.8221, 0.9671, 0.9353], ["Nb", 0.5479, 0.9424, 0.7068], ["O", 0.0001, 0.5149, 0.6175], ["Ga", 0.9843, 0.6678, 0.6311], ["O", 0.6359, 0.3019, 0.6181], ["Nb", 0.98, 0.4969, 0.9282], ["O", 0.4961, 0.7581, 0.7186], ["O", 0.4538, 0.9646, 0.6168], ["O", 0.2041, 0.0551, 0.8046], ["Ga", 0.797, 0.5314, 0.6875], ["O", 0.7029, 0.0275, 0.9154], ["Ga", 0.3903, 0.4283, 0.8833], ["O", 0.5804, 0.5701, 0.8713], ["O", 0.634, 0.3477, 0.7651], ["O", 0.6623, 0.779, 0.9172], ["Ga", 0.1329, 0.7347, 0.6868], ["O", 0.3717, 0.986, 0.8913], ["O", 0.2072, 0.6478, 0.6652], ["Ga", 0.825, 0.1273, 0.7484], ["Ga", 0.5636, 0.7188, 0.8857], ["Ga", 0.1434, 0.5086, 0.6379], ["O", 0.357, 0.6498, 0.9598], ["Nb", 0.6712, 0.1421, 0.9388], ["O", 0.5842, 0.2139, 0.9133], ["Nb", 0.503, 0.3336, 0.9363], ["O", 0.1542, 0.8092, 0.6186], ["O", 0.9136, 0.8666, 0.924], ["O", 0.7004, 0.1024, 0.6859], ["O", 0.9844, 0.1424, 0.9184], ["O", 0.929, 0.5545, 0.758], ["Ga", 0.952, 0.7118, 0.7394], ["Nb", 0.2355, 0.9347, 0.8263], ["Nb", 0.622, 0.6854, 0.7203], ["O", 0.3064, 0.3661, 0.9217], ["O", 0.8333, 0.6634, 0.9625], ["Nb", 0.5877, 0.9467, 0.8298], ["O", 0.3627, 0.1961, 0.7295], ["O", 0.1267, 0.4841, 0.9154], ["O", 0.8956, 0.0657, 0.776], ["O", 0.9383, 0.8309, 0.7634], ["O", 0.9485, 0.2333, 0.7217], ["Nb", 0.5076, 0.1769, 0.8725], ["O", 0.1101, 0.251, 0.8116], ["O", 0.7973, 0.0962, 0.9637], ["O", 0.5121, 0.4963, 0.7302], ["O", 0.9257, 0.3929, 0.8143], ["O", 0.7879, 0.8827, 0.7143], ["O", 0.3418, 0.2129, 0.96], ["O", 0.65, 0.5147, 0.9192], ["O", 0.5965, 0.6704, 0.678], ["Nb", 0.7275, 0.5228, 0.8798], ["O", 0.1184, 0.0247, 0.6952], ["Nb", 0.1868, 0.9192, 0.8983], ["O", 0.8407, 0.1604, 0.6171], ["Nb", 0.8082, 0.4269, 0.7822], ["O", 0.0118, 0.0409, 0.9639], ["O", 0.1148, 0.7787, 0.721], ["Nb", 0.992, 0.1771, 0.6353], ["O", 0.4864, 0.8688, 0.6678], ["O", 0.7192, 0.8281, 0.9654], ["O", 0.6252, 0.3086, 0.9615], ["O", 0.0184, 0.3513, 0.6606], ["O", 0.8267, 0.658, 0.6167], ["Ga", 0.0005, 0.7953, 0.9465], ["Nb", 0.1414, 0.1915, 0.939], ["O", 0.7878, 0.5403, 0.8074], ["Nb", 0.8069, 0.863, 0.7809], ["O", 0.0197, 0.5679, 0.964], ["Ga", 0.298, 0.5323, 0.9313], ["O", 0.827, 0.3889, 0.6969], ["O", 0.9343, 0.1013, 0.6711], ["O", 0.8631, 0.5005, 0.9], ["O", 0.2582, 0.9061, 0.6688], ["O", 0.858, 0.8192, 0.6598], ["O", 0.6617, 0.7254, 0.7597], ["O", 0.6474, 0.023, 0.7391], ["O", 0.1538, 0.3304, 0.9635], ["O", 0.5729, 0.8282, 0.857], ["Ga", 0.6773, 0.6607, 0.9445], ["O", 0.8394, 0.8237, 0.816], ["Nb", 0.6886, 0.6865, 0.6451], ["Nb", 0.3071, 0.0802, 0.699], ["O", 0.8514, 0.3164, 0.9384], ["O", 0.0859, 0.7683, 0.8151], ["O", 0.3094, 0.6617, 0.6193]]}, "definitions": "The barrier for holes is the channel's valence edge less the insulator's, and that for electrons is the insulator's conduction edge less the channel's. By our own rule, the glass's valence edge passes over one filled level for every 20 anions, which in oxides usually puts it 0.2 to 0.7 eV under the highest, and with nitrogen can put it further. Its conduction edge passes over up to as many empty levels that are spread over fewer than ten atoms.", "run_times": ["r²SCAN and HSE06 on the channel's crystal (4 atoms): 11 s on 16 vCPUs (Intel Xeon).", "melt, quench and vibrations of the glass with PET-MAD, 6 runs (105 atoms): 1,709 to 2,204 s each on 4 vCPUs (AMD EPYC, Intel Xeon).", "r²SCAN relaxation of the glass in the DFT code, 6 runs (105 atoms): 209 to 713 s each on 16 vCPUs (AMD EPYC).", "levels of the glass in the DFT code, once with HSE06 and twice with dielectric-dependent PBE0, 6 runs (105 atoms): 362 to 730 s each on 16 vCPUs (AMD EPYC, Intel Xeon).", "melt and quench of the insulator on the channel with PET-MAD, 10 runs (289 atoms): 791 to 2,173 s each on 16 vCPUs (AMD EPYC, Intel Xeon).", "r²SCAN relaxation of the stack in the DFT code, 10 runs (379 atoms): 375 to 1,860 s each on 16 vCPUs (AMD EPYC, Intel Xeon)."]}